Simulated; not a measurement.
{"formula": "C9H13N5O5", "space_group": "P2_1", "property": "refractive index and optical absorption", "method": {"name": "r²SCAN+rVV10 by independent particles, moved to HSE06's gap, without excitons, local fields, phonons or spin–orbit coupling", "program": "dft", "known_error": "In our tests on 54 crystals with direct gaps over 1.2 eV, it missed the refractive index measured below the gap by 3% on average, while Abbe numbers were about a quarter too high, and absorption near the edge was often only half the measured."}, "notes": ["Local fields would lower the index and the absorption most for light polarised perpendicular to its chains.", "The onsets share the error of HSE06's gap. In our tests on 150 semiconductors to which it gave 1 to 4 eV, HSE06 missed the measured gap by 0.3 eV on average, and was up to about 1 eV too narrow in ionic ones.", "Coordinates of k are in the reciprocal axes of the conventional cell.", "The remaining notes are on the crystal's structure and ground state.", "The gap in r²SCAN+rVV10 is typically 20 to 30% too narrow, by our tests."], "caution": "Some of these results are doubtful; see the notes after them.", "values": {"refractive_index_at_long_wavelengths": 1.72, "electronic_permittivity": 2.96, "refractive_index_at_589_nm": 1.77, "refractive_index_at_589_nm_by_polarisation": {"along b": 1.56, "at 46° from a": 1.73, "at 24° from c": 1.99}, "birefringence_at_long_wavelengths": 0.359, "birefringence_at_589_nm": 0.431, "abbe_number": 20, "onset_of_direct_absorption_at_1_per_μm_eV": 3.6, "onset_above_band_gap_eV": 0.02, "onset_of_direct_absorption_at_10_per_μm_eV": 4.22, "direct_absorption_at_589_nm_per_μm": 0, "efficiency_of_an_ideal_solar_cell_0.5_μm_thick_by_direct_absorption_percent": 0.6}, "structure": {"cell": {"a": 8.368, "b": 6.449, "c": 11.079, "beta": 112.1}, "sites": [["C", "2a", 0.0948, 0.0103, 0.344], ["C", "2a", 0.1055, 0.5, 0.5416], ["C", "2a", 0.1848, 0.0819, 0.8792], ["C", "2a", 0.2082, 0.6047, 0.7677], ["C", "2a", 0.2322, 0.9583, 0.0039], ["C", "2a", 0.278, 0.5553, 0.5466], ["C", "2a", 0.2912, 0.7357, 0.9891], ["C", "2a", 0.3186, 0.6138, 0.1126], ["C", "2a", 0.4029, 0.6315, 0.6687], ["H", "2a", 0.0157, 0.4332, 0.0235], ["H", "2a", 0.0544, 0.5926, 0.8746], ["H", "2a", 0.1061, 0.8896, 0.2788], ["H", "2a", 0.0709, 0.0189, 0.8016], ["H", "2a", 0.1303, 0.1609, 0.3167], ["H", "2a", 0.1783, 0.9739, 0.4435], ["H", "2a", 0.1578, 0.2406, 0.8989], ["H", "2a", 0.2902, 0.0827, 0.8436], ["H", "2a", 0.3406, 0.0303, 0.0814], ["H", "2a", 0.3615, 0.2634, 0.2426], ["H", "2a", 0.4151, 0.7468, 0.9779], ["H", "2a", 0.4204, 0.1819, 0.407], ["H", "2a", 0.4335, 0.6386, 0.305], ["O", "2a", -0.0122, 0.4396, 0.4445], ["O", "2a", 0.0944, 0.9505, 0.0498], ["O", "2a", 0.2386, 0.4541, 0.1145], ["O", "2a", 0.4339, 0.6978, 0.2142], ["O", "2a", 0.4435, 0.6059, 0.4311], ["N", "2a", 0.081, 0.5251, 0.6595], ["N", "2a", 0.1719, 0.6331, 0.8744], ["N", "2a", 0.2959, 0.5491, 0.4329], ["N", "2a", 0.3646, 0.6539, 0.7742], ["N", "2a", 0.441, 0.1844, 0.3226]], "relaxed_in": "r²SCAN+rVV10", "starting_structure": "a measured one from the Crystallography Open Database"}, "ground_state": {"method": "r²SCAN+rVV10", "program": "dft", "energy_above_hull_meV_per_atom": 229, "magnetic_order": "none"}, "notes_on_the_results": {"notes": ["Every transition is moved up by 1.26 eV, which makes the least direct gap 3.59 eV, as in HSE06. That is also its band gap, to within 0.02 eV.", "The transition across r²SCAN+rVV10's least direct gap, at the zone-boundary point k = (0.5, 0, −0.5), is forbidden or nearly so: its Kane energy 2|p|²/m is under 0.01 eV. The first transition at that point whose mean Kane energy is 1 eV or more lies 1.02 eV higher.", "Some polarisation reaches 1 per μm at 3.59 eV, but from 3.82 to 4.18 eV none does, and only at 4.31 eV do they all. The first polarisation lies at 4° from c and the last along b, 90° apart. In between, the strongest absorption falls back to 0.00 per μm, at 4.01 eV.", "Up to 11 eV, the mean ε₂, smoothed by 0.1 eV, has peaks of 5.3 at 4.4 eV, 0.56 at 5.3 eV, 3.1 at 7.0 eV and 1.7 at 8.2 eV.", "A weaker band lies below the main absorption, and the onset at 1 per μm may be either's."]}, "run_times": {"this_property": ["HSE06 single point with band energies (64 atoms, 18 k-points, bands at 6 k-points): 40 s on 16 vCPUs (AMD EPYC).", "r²SCAN+rVV10 single point with independent-particle optics (64 atoms, 36 k-points, 18-point k-mesh for the optics, 247 bands, k·p interpolation between the k-points): 51 s on 16 vCPUs (Intel Xeon).", "r²SCAN+rVV10 single point with independent-particle optics (64 atoms, 36 k-points, 1 k-point for the optics, 81 empty bands): 26 s on 16 vCPUs (AMD EPYC).", "Together these used 31 vCPU-minutes."]}}